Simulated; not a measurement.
{"material": "amorphous Ge₀.₉Hf₀.₁O₁.₂₂N₀.₅₂ on 4H-SiC", "family": "amorphous insulators on GaN and silicon carbide", "design": {"channel": "4H-SiC", "host": "Ge", "guest": "Hf", "share": 0.1, "nitrogen": 0.3}, "what": "one periodic stack of amorphous Ge₀.₉Hf₀.₁O₁.₂₂N₀.₅₂ and 4H-SiC(0001), with two interfaces", "formula": "Hf4C120Ge36H24N24O56Si120", "method": "Quenched from the melt with the learned potential PET-MAD, and partly relaxed in r²SCAN with the channel's inner planes held. The barriers use this stack's line-up, HSE06 edges for the channel, and dielectric-dependent PBE0 edges for the vibrating glass. The channel is two mirrored halves, whose backs are capped with hydrogen and face each other across a gap.", "check_against_measurements": {"summary": "Barriers for holes were compared with 18 photoemission values from three groups, mostly of simple oxides on GaN. A change of insulator within one group's values was 0.63 eV off, against 1.03 eV for predicting no change, but among the metal oxides alone it was hardly better than predicting no change. Barriers for electrons failed the same check (1.6 eV off, no better than no change), and oxynitrides, the interface's own dipole and the other properties are unchecked.", "properties": {"barrier for holes": {"bar": "missed, with an error in a change of 0.63 eV, where 0.5 was allowed and predicting no change gives 1.03", "least_change_taken_as_resolved": "0.65 eV"}}, "failed": {"barrier for electrons": "an error in a change of 1.63 eV, against a bar of 0.50 and 1.60 for predicting no change"}}, "caveats": ["By our own rule, a cell is partly crystallised if its cations' strongest Bragg peak is over half a perfect crystal's. Glassy ones have 0.15 to 0.4 of it, and some lie between.", "The hybrid's gaps of these glasses can miss those of real films by about 2 eV either way. Silica's is 9.9 eV against a measured 8.9 (Afanas'ev and Stesmans, 2000), and MgO's barriers on GaN are 2.3 eV for holes and 0.1 for electrons, against a measured 1.2 and 2.8 (Supardan and colleagues, 2019)."], "caution": "Some of these results are doubtful; see the notes after them.", "quench_ps": 14.4, "partly_crystallised": false, "strongest_bragg_peak_of_the_cations": 0.197, "barriers_ev": {"electrons": -0.593, "holes": 2.101}, "r2scan_gap_at_one_k_point_ev": 1.592, "largest_force_left_ev_angstrom": 0.085, "structure_from_learned_potential": {"lattice_angstrom": [[9.228, 5.328, 0.0], [-9.228, 5.328, 0.0], [0.0, 0.0, 45.285]], "sites_fractional": [["Si", 0.9968, 0.5023, 0.6064], ["Si", 0.1653, 0.8396, 0.6045], ["Si", 0.9984, 0.0005, 0.6048], ["Si", 0.1631, 0.3372, 0.6065], ["Si", 0.3303, 0.6673, 0.6039], ["Si", 0.3345, 0.1696, 0.6056], ["Si", 0.4969, 0.505, 0.6066], ["Si", 0.6606, 0.8333, 0.6063], ["Si", 0.4952, 0.9967, 0.6039], ["Si", 0.6637, 0.3324, 0.6048], ["Si", 0.8263, 0.6628, 0.6059], ["Si", 0.8336, 0.1651, 0.6055], ["C", 0.1626, 0.6697, 0.5916], ["C", 0.3309, 0.0031, 0.5903], ["C", 0.1661, 0.1694, 0.5923], ["C", 0.3302, 0.5001, 0.5916], ["C", 0.496, 0.8325, 0.5899], ["C", 0.4984, 0.3366, 0.592], ["C", 0.6639, 0.6666, 0.5917], ["C", 0.8323, 0.999, 0.5913], ["C", 0.6654, 0.1656, 0.592], ["C", 0.8309, 0.4995, 0.5916], ["C", 0.9953, 0.8322, 0.5921], ["C", 0.9978, 0.3368, 0.5916], ["Si", 0.1658, 0.6672, 0.5497], ["Si", 0.3328, 0.0005, 0.5492], ["Si", 0.1667, 0.1676, 0.5501], ["Si", 0.3329, 0.4997, 0.5499], ["Si", 0.4994, 0.833, 0.5492], ["Si", 0.4995, 0.334, 0.55], ["Si", 0.666, 0.6664, 0.5501], ["Si", 0.8331, 0.9996, 0.5498], ["Si", 0.6668, 0.1664, 0.5499], ["Si", 0.8331, 0.4997, 0.5498], ["Si", 0.9988, 0.833, 0.5498], ["Si", 0.9997, 0.3342, 0.55], ["C", 0.1667, 0.5, 0.5358], ["C", 0.3333, 0.8333, 0.5358], ["C", 0.1667, 1.0, 0.5358], ["C", 0.3333, 0.3333, 0.5358], ["C", 0.5, 0.6667, 0.5358], ["C", 0.5, 0.1667, 0.5358], ["C", 0.6667, 0.5, 0.5358], ["C", 0.8333, 0.8333, 0.5358], ["C", 0.6667, 1.0, 0.5358], ["C", 0.8333, 0.3333, 0.5358], ["C", 0.0, 0.6667, 0.5358], ["C", 0.0, 0.1667, 0.5358], ["Si", 0.1667, 0.5, 0.494], ["Si", 0.3333, 0.8333, 0.494], ["Si", 0.1667, 1.0, 0.494], ["Si", 0.3333, 0.3333, 0.494], ["Si", 0.5, 0.6667, 0.494], ["Si", 0.5, 0.1667, 0.494], ["Si", 0.6667, 0.5, 0.494], ["Si", 0.8333, 0.8333, 0.494], ["Si", 0.6667, 1.0, 0.494], ["Si", 0.8333, 0.3333, 0.494], ["Si", 0.0, 0.6667, 0.494], ["Si", 0.0, 0.1667, 0.494], ["C", 0.1667, 0.6667, 0.48], ["C", 0.3333, 0.0, 0.48], ["C", 0.1667, 0.1667, 0.48], ["C", 0.3333, 0.5, 0.48], ["C", 0.5, 0.8333, 0.48], ["C", 0.5, 0.3333, 0.48], ["C", 0.6667, 0.6667, 0.48], ["C", 0.8333, 0.0, 0.48], ["C", 0.6667, 0.1667, 0.48], ["C", 0.8333, 0.5, 0.48], ["C", 0.0, 0.8333, 0.48], ["C", 0.0, 0.3333, 0.48], ["Si", 0.1667, 0.6667, 0.4383], ["Si", 0.3333, 0.0, 0.4383], ["Si", 0.1667, 0.1667, 0.4383], ["Si", 0.3333, 0.5, 0.4383], ["Si", 0.5, 0.8333, 0.4383], ["Si", 0.5, 0.3333, 0.4383], ["Si", 0.6667, 0.6667, 0.4383], ["Si", 0.8333, 0.0, 0.4383], ["Si", 0.6667, 0.1667, 0.4383], ["Si", 0.8333, 0.5, 0.4383], ["Si", 0.0, 0.8333, 0.4383], ["Si", 0.0, 0.3333, 0.4383], ["C", 1.0, 0.5, 0.4246], ["C", 0.1667, 0.8333, 0.4246], ["C", 0.0, 0.0, 0.4246], ["C", 0.1667, 0.3333, 0.4246], ["C", 0.3333, 0.6667, 0.4246], ["C", 0.3333, 0.1667, 0.4246], ["C", 0.5, 0.5, 0.4246], ["C", 0.6667, 0.8333, 0.4246], ["C", 0.5, 1.0, 0.4246], ["C", 0.6667, 0.3333, 0.4246], ["C", 0.8333, 0.6667, 0.4246], ["C", 0.8333, 0.1667, 0.4246], ["Si", 1.0, 0.5, 0.3828], ["Si", 0.1667, 0.8333, 0.3828], ["Si", 0.0, 0.0, 0.3828], ["Si", 0.1667, 0.3333, 0.3828], ["Si", 0.3333, 0.6667, 0.3828], ["Si", 0.3333, 0.1667, 0.3828], ["Si", 0.5, 0.5, 0.3828], ["Si", 0.6667, 0.8333, 0.3828], ["Si", 0.5, 1.0, 0.3828], ["Si", 0.6667, 0.3333, 0.3828], ["Si", 0.8333, 0.6667, 0.3828], ["Si", 0.8333, 0.1667, 0.3828], ["C", 0.1667, 0.6667, 0.3688], ["C", 0.3333, 0.0, 0.3688], ["C", 0.1667, 0.1667, 0.3688], ["C", 0.3333, 0.5, 0.3688], ["C", 0.5, 0.8333, 0.3688], ["C", 0.5, 0.3333, 0.3688], ["C", 0.6667, 0.6667, 0.3688], ["C", 0.8333, 0.0, 0.3688], ["C", 0.6667, 0.1667, 0.3688], ["C", 0.8333, 0.5, 0.3688], ["C", 0.0, 0.8333, 0.3688], ["C", 0.0, 0.3333, 0.3688], ["H", 0.1667, 0.6667, 0.3452], ["H", 0.3333, 0.0, 0.3452], ["H", 0.1667, 0.1667, 0.3452], ["H", 0.3333, 0.5, 0.3452], ["H", 0.5, 0.8333, 0.3452], ["H", 0.5, 0.3333, 0.3452], ["H", 0.6667, 0.6667, 0.3452], ["H", 0.8333, 0.0, 0.3452], ["H", 0.6667, 0.1667, 0.3452], ["H", 0.8333, 0.5, 0.3452], ["H", 0.0, 0.8333, 0.3452], ["H", 0.0, 0.3333, 0.3452], ["Si", 0.0044, 0.5052, 0.001], ["Si", 0.17, 0.8378, 0.9985], ["Si", 0.0044, 0.0028, 0.9998], ["Si", 0.1706, 0.3375, 0.9998], ["Si", 0.3368, 0.6706, 0.0006], ["Si", 0.3373, 0.1727, 0.0011], ["Si", 0.5035, 0.5031, 0.9991], ["Si", 0.6708, 0.8387, 0.9997], ["Si", 0.5024, 0.0044, 0.9996], ["Si", 0.6717, 0.3384, 0.9996], ["Si", 0.8426, 0.6763, 0.9972], ["Si", 0.8375, 0.1721, 0.0004], ["C", 0.1705, 0.672, 0.014], ["C", 0.3363, 0.0036, 0.0132], ["C", 0.1691, 0.171, 0.014], ["C", 0.3375, 0.5036, 0.0142], ["C", 0.5032, 0.8373, 0.0138], ["C", 0.5056, 0.3384, 0.014], ["C", 0.6714, 0.6706, 0.0118], ["C", 0.8372, 0.0043, 0.0137], ["C", 0.6688, 0.1702, 0.0141], ["C", 0.8371, 0.5066, 0.0132], ["C", 0.0049, 0.8371, 0.0138], ["C", 0.0042, 0.3369, 0.0142], ["Si", 0.1671, 0.6678, 0.0555], ["Si", 0.3337, 0.0003, 0.0553], ["Si", 0.1667, 0.1674, 0.0555], ["Si", 0.334, 0.5005, 0.0555], ["Si", 0.5006, 0.834, 0.0555], ["Si", 0.5013, 0.3344, 0.0555], ["Si", 0.6677, 0.6672, 0.0546], ["Si", 0.834, 0.0008, 0.0554], ["Si", 0.6667, 0.1672, 0.0555], ["Si", 0.8339, 0.5017, 0.0551], ["Si", 0.0008, 0.8334, 0.0552], ["Si", 0.0008, 0.3336, 0.0557], ["C", 0.1667, 0.5, 0.0694], ["C", 0.3333, 0.8333, 0.0694], ["C", 0.1667, 1.0, 0.0694], ["C", 0.3333, 0.3333, 0.0694], ["C", 0.5, 0.6667, 0.0694], ["C", 0.5, 0.1667, 0.0694], ["C", 0.6667, 0.5, 0.0694], ["C", 0.8333, 0.8333, 0.0694], ["C", 0.6667, 1.0, 0.0694], ["C", 0.8333, 0.3333, 0.0694], ["C", 0.0, 0.6667, 0.0694], ["C", 0.0, 0.1667, 0.0694], ["Si", 0.1667, 0.5, 0.1112], ["Si", 0.3333, 0.8333, 0.1112], ["Si", 0.1667, 1.0, 0.1112], ["Si", 0.3333, 0.3333, 0.1112], ["Si", 0.5, 0.6667, 0.1112], ["Si", 0.5, 0.1667, 0.1112], ["Si", 0.6667, 0.5, 0.1112], ["Si", 0.8333, 0.8333, 0.1112], ["Si", 0.6667, 1.0, 0.1112], ["Si", 0.8333, 0.3333, 0.1112], ["Si", 0.0, 0.6667, 0.1112], ["Si", 0.0, 0.1667, 0.1112], ["C", 0.1667, 0.6667, 0.1251], ["C", 0.3333, 0.0, 0.1251], ["C", 0.1667, 0.1667, 0.1251], ["C", 0.3333, 0.5, 0.1251], ["C", 0.5, 0.8333, 0.1251], ["C", 0.5, 0.3333, 0.1251], ["C", 0.6667, 0.6667, 0.1251], ["C", 0.8333, 0.0, 0.1251], ["C", 0.6667, 0.1667, 0.1251], ["C", 0.8333, 0.5, 0.1251], ["C", 0.0, 0.8333, 0.1251], ["C", 0.0, 0.3333, 0.1251], ["Si", 0.1667, 0.6667, 0.1668], ["Si", 0.3333, 0.0, 0.1668], ["Si", 0.1667, 0.1667, 0.1668], ["Si", 0.3333, 0.5, 0.1668], ["Si", 0.5, 0.8333, 0.1668], ["Si", 0.5, 0.3333, 0.1668], ["Si", 0.6667, 0.6667, 0.1668], ["Si", 0.8333, 0.0, 0.1668], ["Si", 0.6667, 0.1667, 0.1668], ["Si", 0.8333, 0.5, 0.1668], ["Si", 0.0, 0.8333, 0.1668], ["Si", 0.0, 0.3333, 0.1668], ["C", 1.0, 0.5, 0.1806], ["C", 0.1667, 0.8333, 0.1806], ["C", 0.0, 0.0, 0.1806], ["C", 0.1667, 0.3333, 0.1806], ["C", 0.3333, 0.6667, 0.1806], ["C", 0.3333, 0.1667, 0.1806], ["C", 0.5, 0.5, 0.1806], ["C", 0.6667, 0.8333, 0.1806], ["C", 0.5, 1.0, 0.1806], ["C", 0.6667, 0.3333, 0.1806], ["C", 0.8333, 0.6667, 0.1806], ["C", 0.8333, 0.1667, 0.1806], ["Si", 1.0, 0.5, 0.2224], ["Si", 0.1667, 0.8333, 0.2224], ["Si", 0.0, 0.0, 0.2224], ["Si", 0.1667, 0.3333, 0.2224], ["Si", 0.3333, 0.6667, 0.2224], ["Si", 0.3333, 0.1667, 0.2224], ["Si", 0.5, 0.5, 0.2224], ["Si", 0.6667, 0.8333, 0.2224], ["Si", 0.5, 1.0, 0.2224], ["Si", 0.6667, 0.3333, 0.2224], ["Si", 0.8333, 0.6667, 0.2224], ["Si", 0.8333, 0.1667, 0.2224], ["C", 0.1667, 0.6667, 0.2363], ["C", 0.3333, 0.0, 0.2363], ["C", 0.1667, 0.1667, 0.2363], ["C", 0.3333, 0.5, 0.2363], ["C", 0.5, 0.8333, 0.2363], ["C", 0.5, 0.3333, 0.2363], ["C", 0.6667, 0.6667, 0.2363], ["C", 0.8333, 0.0, 0.2363], ["C", 0.6667, 0.1667, 0.2363], ["C", 0.8333, 0.5, 0.2363], ["C", 0.0, 0.8333, 0.2363], ["C", 0.0, 0.3333, 0.2363], ["H", 0.1667, 0.6667, 0.26], ["H", 0.3333, 0.0, 0.26], ["H", 0.1667, 0.1667, 0.26], ["H", 0.3333, 0.5, 0.26], ["H", 0.5, 0.8333, 0.26], ["H", 0.5, 0.3333, 0.26], ["H", 0.6667, 0.6667, 0.26], ["H", 0.8333, 0.0, 0.26], ["H", 0.6667, 0.1667, 0.26], ["H", 0.8333, 0.5, 0.26], ["H", 0.0, 0.8333, 0.26], ["H", 0.0, 0.3333, 0.26], ["O", 0.2574, 0.2247, 0.7529], ["Ge", 0.1937, 0.0217, 0.6658], ["N", 0.5029, 0.8851, 0.6947], ["Ge", 0.9914, 0.3511, 0.769], ["N", 0.8723, 0.4123, 0.7546], ["O", 0.3281, 0.4658, 0.6995], ["O", 0.2442, 0.6619, 0.7981], ["N", 0.3914, 0.1974, 0.8008], ["O", 0.7281, 0.7108, 0.8182], ["O", 0.3478, 0.3145, 0.9092], ["N", 0.1447, 0.3317, 0.6445], ["N", 0.9756, 0.9395, 0.9054], ["O", 0.0395, 0.7424, 0.9063], ["O", 0.3416, 0.1891, 0.9654], ["Ge", 0.8502, 0.5532, 0.7722], ["O", 0.777, 0.9213, 0.859], ["O", 0.4678, 0.3007, 0.8592], ["Ge", 0.5116, 0.2618, 0.6651], ["N", 0.6375, 0.8189, 0.6417], ["Ge", 0.2121, 0.622, 0.7308], ["O", 0.9953, 0.3092, 0.806], ["O", 0.4053, 0.0009, 0.7516], ["O", 0.137, 0.7444, 0.8567], ["O", 0.2764, 0.035, 0.9195], ["O", 0.5027, 0.8942, 0.8027], ["Ge", 0.1422, 0.7182, 0.8184], ["Ge", 0.5647, 0.2771, 0.7833], ["O", 0.435, 0.4931, 0.8182], ["N", 0.6784, 0.4707, 0.7961], ["Ge", 0.8415, 0.1011, 0.7203], ["O", 0.8458, 0.156, 0.641], ["O", 0.6745, 0.8546, 0.9635], ["Ge", 0.0061, 0.7672, 0.7265], ["O", 0.493, 0.489, 0.9628], ["O", 0.1348, 0.1222, 0.6891], ["N", 0.3427, 0.1669, 0.6444], ["Ge", 0.6759, 0.0067, 0.9478], ["O", 0.859, 0.3793, 0.9097], ["N", 0.6242, 0.1209, 0.852], ["Ge", 0.3589, 0.8352, 0.7775], ["O", 0.4091, 0.8945, 0.904], ["O", 0.8182, 0.6453, 0.6421], ["O", 0.4728, 0.9821, 0.6393], ["O", 0.9373, 0.8003, 0.8489], ["O", 0.1593, 0.4526, 0.7474], ["O", 0.1709, 0.8584, 0.6417], ["Ge", 0.6422, 0.0574, 0.8155], ["Ge", 0.888, 0.0206, 0.7742], ["Ge", 0.8237, 0.6056, 0.8324], ["O", 0.0875, 0.4813, 0.8529], ["N", 0.9939, 0.5092, 0.6456], ["Ge", 0.352, 0.1673, 0.892], ["O", 0.9936, 0.7458, 0.6881], ["O", 0.5286, 0.3915, 0.6907], ["O", 0.2905, 0.9605, 0.6913], ["O", 0.2362, 0.8888, 0.7966], ["O", 0.3258, 0.6654, 0.9643], ["O", 0.1748, 0.5459, 0.9111], ["Ge", 0.0737, 0.8784, 0.8788], ["O", 0.095, 0.9432, 0.7387], ["Ge", 0.3668, 0.3083, 0.8272], ["N", 0.5054, 0.0008, 0.9608], ["Ge", 0.6469, 0.8563, 0.6782], ["Ge", 0.7285, 0.3253, 0.7242], ["N", 0.6338, 0.698, 0.6981], ["Ge", 0.8977, 0.5802, 0.6673], ["O", 0.0076, 0.9974, 0.9641], ["N", 0.1851, 0.3515, 0.9607], ["N", 0.0009, 0.9822, 0.7985], ["O", 0.187, 0.6106, 0.6919], ["O", 0.6887, 0.346, 0.9634], ["N", 0.7727, 0.9224, 0.7436], ["Ge", 0.8751, 0.025, 0.8905], ["Ge", 0.339, 0.3343, 0.9474], ["N", 0.0071, 0.4945, 0.9632], ["Ge", 0.1745, 0.5117, 0.9481], ["Ge", 0.5719, 0.0316, 0.8889], ["Ge", 0.5835, 0.576, 0.7953], ["O", 0.7837, 0.0157, 0.807], ["N", 0.7133, 0.019, 0.9084], ["Ge", 0.0645, 0.3163, 0.8427], ["O", 0.4862, 0.5007, 0.6426], ["N", 0.9579, 0.63, 0.8052], ["Ge", 0.0081, 0.8558, 0.9417], ["O", 0.0181, 0.0108, 0.6422], ["O", 0.5533, 0.6311, 0.7619], ["Hf", 0.1862, 0.2877, 0.7205], ["N", 0.17, 0.8458, 0.9601], ["O", 0.8311, 0.0047, 0.6872], ["N", 0.7917, 0.4829, 0.8623], ["N", 0.8301, 0.6689, 0.7448], ["Ge", 0.4955, 0.53, 0.6812], ["O", 0.5801, 0.3103, 0.7449], ["O", 0.3109, 0.6588, 0.6397], ["Ge", 0.9921, 0.1557, 0.6624], ["Ge", 0.6971, 0.7296, 0.7361], ["Hf", 0.0218, 0.5512, 0.8876], ["Ge", 0.0909, 0.4397, 0.6681], ["Ge", 0.6429, 0.3017, 0.8643], ["O", 0.5638, 0.1827, 0.6938], ["Ge", 0.8645, 0.9015, 0.8285], ["O", 0.7006, 0.141, 0.7282], ["O", 0.1961, 0.2644, 0.839], ["O", 0.6733, 0.2006, 0.7925], ["Hf", 0.3364, 0.8222, 0.665], ["O", 0.5497, 0.1972, 0.8977], ["O", 0.8181, 0.4508, 0.6959], ["Ge", 0.8415, 0.3454, 0.9474], ["O", 0.3783, 0.7446, 0.746], ["O", 0.6599, 0.3335, 0.6411], ["N", 0.8276, 0.1751, 0.9621], ["O", 0.2266, 0.0431, 0.8649], ["Ge", 0.3399, 0.9325, 0.9385], ["N", 0.9717, 0.1858, 0.7515], ["O", 0.103, 0.6916, 0.7435], ["N", 0.9993, 0.2777, 0.6946], ["Ge", 0.4818, 0.0183, 0.7153], ["O", 0.8637, 0.7003, 0.9611], ["O", 0.9625, 0.1967, 0.8714], ["Hf", 0.2006, 0.0437, 0.7753]]}, "structure_after_r2scan": {"lattice_angstrom": [[9.228, 5.328, 0.0], [-9.228, 5.328, 0.0], [0.0, 0.0, 45.285]], "sites_fractional": [["Si", 0.9966, 0.4984, 0.6061], ["Si", 0.1648, 0.8363, 0.6043], ["Si", 0.998, 0.9976, 0.6046], ["Si", 0.1624, 0.3328, 0.6064], ["Si", 0.3305, 0.6632, 0.6036], ["Si", 0.3342, 0.166, 0.6056], ["Si", 0.4967, 0.5011, 0.6064], ["Si", 0.6606, 0.8295, 0.606], ["Si", 0.4946, 0.9933, 0.6038], ["Si", 0.664, 0.3297, 0.6045], ["Si", 0.8261, 0.6597, 0.6058], ["Si", 0.8319, 0.1616, 0.6052], ["C", 0.1628, 0.6668, 0.5917], ["C", 0.3306, 0.0, 0.5904], ["C", 0.166, 0.1662, 0.5924], ["C", 0.33, 0.4965, 0.5915], ["C", 0.4961, 0.8297, 0.59], ["C", 0.4985, 0.3336, 0.5921], ["C", 0.6638, 0.6635, 0.5917], ["C", 0.8317, 0.9963, 0.5913], ["C", 0.6644, 0.1628, 0.5919], ["C", 0.8309, 0.4968, 0.5916], ["C", 0.995, 0.8294, 0.5922], ["C", 0.9972, 0.333, 0.5916], ["Si", 0.1658, 0.6669, 0.5497], ["Si", 0.3327, 0.9999, 0.5492], ["Si", 0.1668, 0.1671, 0.55], ["Si", 0.3329, 0.4991, 0.5497], ["Si", 0.4994, 0.8325, 0.5492], ["Si", 0.4994, 0.3335, 0.5499], ["Si", 0.666, 0.6658, 0.55], ["Si", 0.833, 0.999, 0.5497], ["Si", 0.6666, 0.1658, 0.5498], ["Si", 0.833, 0.4993, 0.5497], ["Si", 0.9986, 0.8324, 0.5497], ["Si", 0.9996, 0.3336, 0.5499], ["C", 0.1667, 0.5, 0.5358], ["C", 0.3333, 0.8333, 0.5358], ["C", 0.1667, 1.0, 0.5358], ["C", 0.3333, 0.3333, 0.5358], ["C", 0.5, 0.6667, 0.5358], ["C", 0.5, 0.1667, 0.5358], ["C", 0.6667, 0.5, 0.5358], ["C", 0.8333, 0.8333, 0.5358], ["C", 0.6667, 1.0, 0.5358], ["C", 0.8333, 0.3333, 0.5358], ["C", 0.0, 0.6667, 0.5358], ["C", 0.0, 0.1667, 0.5358], ["Si", 0.1667, 0.5, 0.494], ["Si", 0.3333, 0.8333, 0.494], ["Si", 0.1667, 1.0, 0.494], ["Si", 0.3333, 0.3333, 0.494], ["Si", 0.5, 0.6667, 0.494], ["Si", 0.5, 0.1667, 0.494], ["Si", 0.6667, 0.5, 0.494], ["Si", 0.8333, 0.8333, 0.494], ["Si", 0.6667, 1.0, 0.494], ["Si", 0.8333, 0.3333, 0.494], ["Si", 0.0, 0.6667, 0.494], ["Si", 0.0, 0.1667, 0.494], ["C", 0.1667, 0.6667, 0.48], ["C", 0.3333, 0.0, 0.48], ["C", 0.1667, 0.1667, 0.48], ["C", 0.3333, 0.5, 0.48], ["C", 0.5, 0.8333, 0.48], ["C", 0.5, 0.3333, 0.48], ["C", 0.6667, 0.6667, 0.48], ["C", 0.8333, 0.0, 0.48], ["C", 0.6667, 0.1667, 0.48], ["C", 0.8333, 0.5, 0.48], ["C", 0.0, 0.8333, 0.48], ["C", 0.0, 0.3333, 0.48], ["Si", 0.1667, 0.6667, 0.4383], ["Si", 0.3333, 0.0, 0.4383], ["Si", 0.1667, 0.1667, 0.4383], ["Si", 0.3333, 0.5, 0.4383], ["Si", 0.5, 0.8333, 0.4383], ["Si", 0.5, 0.3333, 0.4383], ["Si", 0.6667, 0.6667, 0.4383], ["Si", 0.8333, 0.0, 0.4383], ["Si", 0.6667, 0.1667, 0.4383], ["Si", 0.8333, 0.5, 0.4383], ["Si", 0.0, 0.8333, 0.4383], ["Si", 0.0, 0.3333, 0.4383], ["C", 1.0, 0.5, 0.4246], ["C", 0.1667, 0.8333, 0.4246], ["C", 0.0, 0.0, 0.4246], ["C", 0.1667, 0.3333, 0.4246], ["C", 0.3333, 0.6667, 0.4246], ["C", 0.3333, 0.1667, 0.4246], ["C", 0.5, 0.5, 0.4246], ["C", 0.6667, 0.8333, 0.4246], ["C", 0.5, 1.0, 0.4246], ["C", 0.6667, 0.3333, 0.4246], ["C", 0.8333, 0.6667, 0.4246], ["C", 0.8333, 0.1667, 0.4246], ["Si", 1.0, 0.5, 0.3828], ["Si", 0.1667, 0.8333, 0.3828], ["Si", 0.0, 0.0, 0.3828], ["Si", 0.1667, 0.3333, 0.3828], ["Si", 0.3333, 0.6667, 0.3828], ["Si", 0.3333, 0.1667, 0.3828], ["Si", 0.5, 0.5, 0.3828], ["Si", 0.6667, 0.8333, 0.3828], ["Si", 0.5, 1.0, 0.3828], ["Si", 0.6667, 0.3333, 0.3828], ["Si", 0.8333, 0.6667, 0.3828], ["Si", 0.8333, 0.1667, 0.3828], ["C", 0.1667, 0.6667, 0.3688], ["C", 0.3333, 0.0, 0.3688], ["C", 0.1667, 0.1667, 0.3688], ["C", 0.3333, 0.5, 0.3688], ["C", 0.5, 0.8333, 0.3688], ["C", 0.5, 0.3333, 0.3688], ["C", 0.6667, 0.6667, 0.3688], ["C", 0.8333, 0.0, 0.3688], ["C", 0.6667, 0.1667, 0.3688], ["C", 0.8333, 0.5, 0.3688], ["C", 0.0, 0.8333, 0.3688], ["C", 0.0, 0.3333, 0.3688], ["H", 0.1667, 0.6667, 0.3452], ["H", 0.3333, 0.0, 0.3452], ["H", 0.1667, 0.1667, 0.3452], ["H", 0.3333, 0.5, 0.3452], ["H", 0.5, 0.8333, 0.3452], ["H", 0.5, 0.3333, 0.3452], ["H", 0.6667, 0.6667, 0.3452], ["H", 0.8333, 0.0, 0.3452], ["H", 0.6667, 0.1667, 0.3452], ["H", 0.8333, 0.5, 0.3452], ["H", 0.0, 0.8333, 0.3452], ["H", 0.0, 0.3333, 0.3452], ["Si", 0.0027, 0.5025, 0.001], ["Si", 0.1676, 0.8346, 0.999], ["Si", 0.003, 0.0011, 0.0], ["Si", 0.1697, 0.335, 0.0], ["Si", 0.3352, 0.6683, 0.0007], ["Si", 0.3361, 0.1702, 0.0012], ["Si", 0.5017, 0.5003, 0.9991], ["Si", 0.6691, 0.8356, 0.0], ["Si", 0.501, 0.002, 0.9998], ["Si", 0.6705, 0.3364, 0.9997], ["Si", 0.8401, 0.6735, 0.9977], ["Si", 0.8356, 0.1688, 0.0006], ["C", 0.1691, 0.6695, 0.014], ["C", 0.3347, 0.0014, 0.0132], ["C", 0.1682, 0.1687, 0.014], ["C", 0.3365, 0.5019, 0.014], ["C", 0.5018, 0.835, 0.0137], ["C", 0.5044, 0.3361, 0.0139], ["C", 0.6695, 0.6679, 0.0119], ["C", 0.836, 0.0019, 0.0138], ["C", 0.6677, 0.1682, 0.014], ["C", 0.8359, 0.5046, 0.0132], ["C", 0.0031, 0.8352, 0.0139], ["C", 0.0027, 0.3345, 0.0141], ["Si", 0.1667, 0.6672, 0.0556], ["Si", 0.3335, 0.9999, 0.0554], ["Si", 0.1665, 0.1671, 0.0556], ["Si", 0.3339, 0.5002, 0.0555], ["Si", 0.5001, 0.8334, 0.0555], ["Si", 0.5012, 0.334, 0.0555], ["Si", 0.6671, 0.6665, 0.0548], ["Si", 0.8339, 0.0004, 0.0555], ["Si", 0.6663, 0.1667, 0.0555], ["Si", 0.8337, 0.5013, 0.0552], ["Si", 0.0005, 0.8331, 0.0554], ["Si", 0.0005, 0.333, 0.0557], ["C", 0.1667, 0.5, 0.0694], ["C", 0.3333, 0.8333, 0.0694], ["C", 0.1667, 1.0, 0.0694], ["C", 0.3333, 0.3333, 0.0694], ["C", 0.5, 0.6667, 0.0694], ["C", 0.5, 0.1667, 0.0694], ["C", 0.6667, 0.5, 0.0694], ["C", 0.8333, 0.8333, 0.0694], ["C", 0.6667, 1.0, 0.0694], ["C", 0.8333, 0.3333, 0.0694], ["C", 0.0, 0.6667, 0.0694], ["C", 0.0, 0.1667, 0.0694], ["Si", 0.1667, 0.5, 0.1112], ["Si", 0.3333, 0.8333, 0.1112], ["Si", 0.1667, 1.0, 0.1112], ["Si", 0.3333, 0.3333, 0.1112], ["Si", 0.5, 0.6667, 0.1112], ["Si", 0.5, 0.1667, 0.1112], ["Si", 0.6667, 0.5, 0.1112], ["Si", 0.8333, 0.8333, 0.1112], ["Si", 0.6667, 1.0, 0.1112], ["Si", 0.8333, 0.3333, 0.1112], ["Si", 0.0, 0.6667, 0.1112], ["Si", 0.0, 0.1667, 0.1112], ["C", 0.1667, 0.6667, 0.1251], ["C", 0.3333, 0.0, 0.1251], ["C", 0.1667, 0.1667, 0.1251], ["C", 0.3333, 0.5, 0.1251], ["C", 0.5, 0.8333, 0.1251], ["C", 0.5, 0.3333, 0.1251], ["C", 0.6667, 0.6667, 0.1251], ["C", 0.8333, 0.0, 0.1251], ["C", 0.6667, 0.1667, 0.1251], ["C", 0.8333, 0.5, 0.1251], ["C", 0.0, 0.8333, 0.1251], ["C", 0.0, 0.3333, 0.1251], ["Si", 0.1667, 0.6667, 0.1668], ["Si", 0.3333, 0.0, 0.1668], ["Si", 0.1667, 0.1667, 0.1668], ["Si", 0.3333, 0.5, 0.1668], ["Si", 0.5, 0.8333, 0.1668], ["Si", 0.5, 0.3333, 0.1668], ["Si", 0.6667, 0.6667, 0.1668], ["Si", 0.8333, 0.0, 0.1668], ["Si", 0.6667, 0.1667, 0.1668], ["Si", 0.8333, 0.5, 0.1668], ["Si", 0.0, 0.8333, 0.1668], ["Si", 0.0, 0.3333, 0.1668], ["C", 1.0, 0.5, 0.1806], ["C", 0.1667, 0.8333, 0.1806], ["C", 0.0, 0.0, 0.1806], ["C", 0.1667, 0.3333, 0.1806], ["C", 0.3333, 0.6667, 0.1806], ["C", 0.3333, 0.1667, 0.1806], ["C", 0.5, 0.5, 0.1806], ["C", 0.6667, 0.8333, 0.1806], ["C", 0.5, 1.0, 0.1806], ["C", 0.6667, 0.3333, 0.1806], ["C", 0.8333, 0.6667, 0.1806], ["C", 0.8333, 0.1667, 0.1806], ["Si", 1.0, 0.5, 0.2224], ["Si", 0.1667, 0.8333, 0.2224], ["Si", 0.0, 0.0, 0.2224], ["Si", 0.1667, 0.3333, 0.2224], ["Si", 0.3333, 0.6667, 0.2224], ["Si", 0.3333, 0.1667, 0.2224], ["Si", 0.5, 0.5, 0.2224], ["Si", 0.6667, 0.8333, 0.2224], ["Si", 0.5, 1.0, 0.2224], ["Si", 0.6667, 0.3333, 0.2224], ["Si", 0.8333, 0.6667, 0.2224], ["Si", 0.8333, 0.1667, 0.2224], ["C", 0.1667, 0.6667, 0.2363], ["C", 0.3333, 0.0, 0.2363], ["C", 0.1667, 0.1667, 0.2363], ["C", 0.3333, 0.5, 0.2363], ["C", 0.5, 0.8333, 0.2363], ["C", 0.5, 0.3333, 0.2363], ["C", 0.6667, 0.6667, 0.2363], ["C", 0.8333, 0.0, 0.2363], ["C", 0.6667, 0.1667, 0.2363], ["C", 0.8333, 0.5, 0.2363], ["C", 0.0, 0.8333, 0.2363], ["C", 0.0, 0.3333, 0.2363], ["H", 0.1667, 0.6667, 0.26], ["H", 0.3333, 0.0, 0.26], ["H", 0.1667, 0.1667, 0.26], ["H", 0.3333, 0.5, 0.26], ["H", 0.5, 0.8333, 0.26], ["H", 0.5, 0.3333, 0.26], ["H", 0.6667, 0.6667, 0.26], ["H", 0.8333, 0.0, 0.26], ["H", 0.6667, 0.1667, 0.26], ["H", 0.8333, 0.5, 0.26], ["H", 0.0, 0.8333, 0.26], ["H", 0.0, 0.3333, 0.26], ["O", 0.2487, 0.2082, 0.7536], ["Ge", 0.1972, 0.0143, 0.6661], ["N", 0.4994, 0.8727, 0.6942], ["Ge", 0.9866, 0.3351, 0.7684], ["N", 0.8662, 0.3949, 0.7541], ["O", 0.3272, 0.4513, 0.7], ["O", 0.2382, 0.6454, 0.7967], ["N", 0.3874, 0.1802, 0.8006], ["O", 0.7238, 0.693, 0.8181], ["O", 0.3449, 0.3047, 0.9091], ["N", 0.1411, 0.322, 0.6448], ["N", 0.9682, 0.9218, 0.9057], ["O", 0.0378, 0.7255, 0.9054], ["O", 0.3387, 0.1834, 0.9652], ["Ge", 0.8451, 0.5364, 0.7716], ["O", 0.7679, 0.8996, 0.8595], ["O", 0.4616, 0.283, 0.8589], ["Ge", 0.5135, 0.2544, 0.6646], ["N", 0.6388, 0.8103, 0.6416], ["Ge", 0.2103, 0.606, 0.7304], ["O", 0.9908, 0.2927, 0.8055], ["O", 0.4064, 0.9868, 0.7513], ["O", 0.1335, 0.7265, 0.8554], ["O", 0.2722, 0.0245, 0.9195], ["O", 0.4933, 0.8775, 0.8031], ["Ge", 0.1367, 0.7008, 0.8174], ["Ge", 0.56, 0.2594, 0.7828], ["O", 0.4317, 0.4767, 0.818], ["N", 0.6736, 0.4537, 0.7956], ["Ge", 0.8398, 0.0885, 0.7199], ["O", 0.8404, 0.1502, 0.641], ["O", 0.6717, 0.8495, 0.9638], ["Ge", 0.0037, 0.7512, 0.7263], ["O", 0.4905, 0.4839, 0.9627], ["O", 0.1383, 0.107, 0.6905], ["N", 0.3434, 0.1611, 0.6447], ["Ge", 0.6723, 0.0005, 0.9481], ["O", 0.8574, 0.3675, 0.9095], ["N", 0.6181, 0.1028, 0.8523], ["Ge", 0.3547, 0.8206, 0.7767], ["O", 0.4022, 0.8798, 0.9046], ["O", 0.818, 0.6405, 0.6423], ["O", 0.4715, 0.9752, 0.6392], ["O", 0.9329, 0.7834, 0.8491], ["O", 0.1546, 0.4357, 0.7469], ["O", 0.1704, 0.8535, 0.642], ["Ge", 0.634, 0.04, 0.8157], ["Ge", 0.8783, 0.0034, 0.7744], ["Ge", 0.8176, 0.5869, 0.8322], ["O", 0.0839, 0.4616, 0.8528], ["N", 0.9934, 0.5022, 0.6455], ["Ge", 0.3468, 0.1557, 0.892], ["O", 0.9953, 0.7345, 0.688], ["O", 0.5309, 0.3829, 0.6906], ["O", 0.293, 0.9518, 0.6919], ["O", 0.2295, 0.872, 0.7956], ["O", 0.3217, 0.6626, 0.9642], ["O", 0.1734, 0.5331, 0.9108], ["Ge", 0.0678, 0.8618, 0.8792], ["O", 0.0906, 0.9253, 0.7398], ["Ge", 0.363, 0.292, 0.8267], ["N", 0.5021, 0.9959, 0.9607], ["Ge", 0.6446, 0.8458, 0.6779], ["Ge", 0.7237, 0.3097, 0.723], ["N", 0.6291, 0.6864, 0.698], ["Ge", 0.8948, 0.5703, 0.6668], ["O", 0.0058, 0.9952, 0.9641], ["N", 0.1837, 0.3468, 0.9607], ["N", 0.9905, 0.9635, 0.7985], ["O", 0.1849, 0.5962, 0.6916], ["O", 0.6878, 0.3431, 0.9633], ["N", 0.7671, 0.907, 0.7433], ["Ge", 0.8659, 0.0059, 0.8908], ["Ge", 0.337, 0.3288, 0.9474], ["N", 0.0051, 0.4901, 0.9629], ["Ge", 0.1726, 0.506, 0.9482], ["Ge", 0.5642, 0.0151, 0.8891], ["Ge", 0.5797, 0.5592, 0.795], ["O", 0.7746, 0.9972, 0.8074], ["N", 0.7072, 0.0045, 0.9085], ["Ge", 0.059, 0.2971, 0.8421], ["O", 0.4833, 0.4914, 0.6425], ["N", 0.9516, 0.6136, 0.8047], ["Ge", 0.0042, 0.8516, 0.9428], ["O", 0.0169, 0.0073, 0.6421], ["O", 0.5515, 0.6164, 0.7618], ["Hf", 0.1843, 0.2713, 0.7202], ["N", 0.1647, 0.8395, 0.9602], ["O", 0.8295, 0.9919, 0.687], ["N", 0.7864, 0.4652, 0.862], ["N", 0.8267, 0.6536, 0.7442], ["Ge", 0.4934, 0.5184, 0.6809], ["O", 0.5768, 0.2947, 0.7445], ["O", 0.3129, 0.652, 0.6396], ["Ge", 0.9846, 0.1453, 0.6613], ["Ge", 0.694, 0.7153, 0.7357], ["Hf", 0.021, 0.5367, 0.8872], ["Ge", 0.086, 0.4282, 0.6681], ["Ge", 0.6376, 0.2845, 0.8643], ["O", 0.5666, 0.1745, 0.6935], ["Ge", 0.8575, 0.8827, 0.8289], ["O", 0.6973, 0.1259, 0.7279], ["O", 0.1897, 0.2441, 0.8375], ["O", 0.6694, 0.185, 0.7928], ["Hf", 0.3351, 0.8137, 0.6641], ["O", 0.5448, 0.1824, 0.8977], ["O", 0.819, 0.4432, 0.6962], ["Ge", 0.8392, 0.3397, 0.9475], ["O", 0.376, 0.7285, 0.7456], ["O", 0.6631, 0.33, 0.6411], ["N", 0.8241, 0.1694, 0.962], ["O", 0.2197, 0.0273, 0.8653], ["Ge", 0.3349, 0.9229, 0.939], ["N", 0.9654, 0.1687, 0.7517], ["O", 0.1004, 0.6751, 0.7432], ["N", 0.9954, 0.2622, 0.6945], ["Ge", 0.4793, 0.0062, 0.7146], ["O", 0.8593, 0.6963, 0.9615], ["O", 0.957, 0.1742, 0.8702], ["Hf", 0.1907, 0.0273, 0.7762]]}, "definitions": "The barrier for holes is the channel's valence edge less the insulator's, and that for electrons is the insulator's conduction edge less the channel's. By our own rule, the glass's valence edge passes over one filled level for every 20 anions, which in oxides usually puts it 0.2 to 0.7 eV under the highest, and with nitrogen can put it further. Its conduction edge passes over up to as many empty levels that are spread over fewer than ten atoms.", "notes_on_the_results": {"known_limit": "Against 12 measured cases on GaN and SiC, ten of this method's conduction edges were within about 0.8 eV, as often high as low. MgO's was about 3 eV too low, and that of an oxide of Al and Ti 1.5 eV too high. So a change in the barrier for electrons between insulators was no better than predicting none. "}, "run_times": ["r²SCAN and HSE06 on the channel's crystal (8 atoms): 8 s on 16 vCPUs (Intel Xeon).", "melt, quench and vibrations of the glass with PET-MAD, 6 runs (115 atoms): 2,182 to 2,386 s each on 4 vCPUs (AMD EPYC).", "r²SCAN relaxation of the glass in the DFT code, 6 runs (115 atoms): 84 to 651 s each on 16 vCPUs (AMD EPYC, Intel Xeon).", "levels of the glass in the DFT code, once with HSE06 and twice with dielectric-dependent PBE0, 6 runs (115 atoms): 529 to 920 s each on 16 vCPUs (AMD EPYC, Intel Xeon).", "melt and quench of the insulator on the channel with PET-MAD, 10 runs (288 atoms): 850 to 1,805 s each on 16 vCPUs (AMD EPYC, Intel Xeon).", "r²SCAN relaxation of the stack in the DFT code, 10 runs (384 atoms): 177 to 505 s each on 16 vCPUs (AMD EPYC)."]}